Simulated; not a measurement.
{"series": "Ions by the loss of X from Al(OMe)2X, in the gas", "what_changes": "the ligand X", "about": "These values are gathered from the members' own records, and the series may have further members that aren't given here. A pair of members is compared in the methods that have both. The methods disagree on it if two put it in opposite orders, each by more than any stated margin, and it's otherwise too close to tell if one is within that margin. Signs are counted likewise. A percentage is null where the mean size is within the margin. Agreement between methods doesn't show that they're right.", "quantities": [{"quantity": "the threshold at 0 K of dissociative attachment, with the electron on what is lost, in eV", "methods_and_checks": ["A threshold is the least energy that an electron has to bring for the parts at rest, with no barrier or resonance calculated, and a negative one means that the step gives out energy. Single points in PySCF, in a triple-zeta basis with diffuse functions (quadruple zeta for CCSD(T)), on ωB97X-D3(BJ) structures, with a shared spin–orbit shift and, unless the value is vertical, zero-point energy. A member may never have been made. Each ion has the lowest form that any start reached. Other isomers weren't searched for, and may lie lower. Thresholds of attachment aren't checked against measurements."], "members": [{"member": "e⁻ + AlH(OMe)2 → Al(OMe)2 + H⁻ (X = H)", "ωB97M-V": 2.99, "PBE0-D3(BJ)": 2.87, "r²SCAN-D4": 2.8, "B2GP-PLYP-D3(BJ)": 3.08, "CCSD(T)": 2.96}, {"member": "e⁻ + AlMe(OMe)2 → Al(OMe)2 + CH3⁻ (X = Me)", "ωB97M-V": 3.67, "PBE0-D3(BJ)": 3.53, "r²SCAN-D4": 3.44, "B2GP-PLYP-D3(BJ)": 3.56, "CCSD(T)": 3.55}, {"member": "e⁻ + Al(OMe)3 → Al(OMe)2 + OCH3⁻ (X = OMe, methoxo)", "ωB97M-V": 3.47, "PBE0-D3(BJ)": 3.21, "r²SCAN-D4": 3.19, "B2GP-PLYP-D3(BJ)": 3.39, "CCSD(T)": 3.43}], "agreement": {"margin": 0.05, "all methods": {"on_each_member's_sign": {"agree": 3, "disagree": 0}, "on_each_pair's_order": {"agree": 3, "disagree": 0}}, "PBE0-D3(BJ) against ωB97M-V": {"on_each_member's_sign": {"agree": 3, "disagree": 0}, "on_each_pair's_order": {"agree": 3, "disagree": 0}, "mean_difference": -0.173, "mean_absolute_difference_as_percent_of_the_mean_size": 5.1, "mean_absolute_difference_in_changes_between_members_as_percent_of_their_mean_size": 20.6}, "r²SCAN-D4 against ωB97M-V": {"on_each_member's_sign": {"agree": 3, "disagree": 0}, "on_each_pair's_order": {"agree": 3, "disagree": 0}, "mean_difference": -0.233, "mean_absolute_difference_as_percent_of_the_mean_size": 6.9, "mean_absolute_difference_in_changes_between_members_as_percent_of_their_mean_size": 13.2}, "B2GP-PLYP-D3(BJ) against ωB97M-V": {"on_each_member's_sign": {"agree": 3, "disagree": 0}, "on_each_pair's_order": {"agree": 3, "disagree": 0}, "mean_difference": -0.0333, "mean_absolute_difference_as_percent_of_the_mean_size": 2.8, "mean_absolute_difference_in_changes_between_members_as_percent_of_their_mean_size": 29.4}, "CCSD(T) against ωB97M-V": {"on_each_member's_sign": {"agree": 3, "disagree": 0}, "on_each_pair's_order": {"agree": 3, "disagree": 0}, "mean_difference": -0.0633, "mean_absolute_difference_as_percent_of_the_mean_size": 1.9, "mean_absolute_difference_in_changes_between_members_as_percent_of_their_mean_size": 13.2}}}, {"quantity": "the threshold at 0 K of dissociative ionisation, in eV", "methods_and_checks": ["A threshold is the least energy that an electron has to bring for the parts at rest, with no barrier or resonance calculated, and a negative one means that the step gives out energy. Single points in PySCF, in a triple-zeta basis with diffuse functions (quadruple zeta for CCSD(T)), on ωB97X-D3(BJ) structures, with a shared spin–orbit shift and, unless the value is vertical, zero-point energy. A member may never have been made. Each ion has the lowest form that any start reached. Other isomers weren't searched for, and may lie lower. The check that follows covers only the members that are marked as within it. On 16 measured thresholds of dissociative ionisation (of halomethanes, three hydrides and three carbonyls), ωB97M-V is off by a mean of 0.25 eV (2.1%), which passes the limit of 3% that was set beforehand, as do its trends."], "members": [{"member": "e⁻ + AlH(OMe)2 → Al(OMe)2⁺ + H + 2 e⁻ (X = H)", "ωB97M-V": 10.46, "PBE0-D3(BJ)": 10.41, "r²SCAN-D4": 10.46, "B2GP-PLYP-D3(BJ)": 10.34, "CCSD(T)": 10.48}, {"member": "e⁻ + AlMe(OMe)2 → Al(OMe)2⁺ + CH3 + 2 e⁻ (X = Me)", "ωB97M-V": 10.43, "PBE0-D3(BJ)": 10.41, "r²SCAN-D4": 10.3, "B2GP-PLYP-D3(BJ)": 10.26, "CCSD(T)": 10.4}, {"member": "e⁻ + Al(OMe)3 → Al(OMe)2⁺ + OCH3 + 2 e⁻ (X = OMe, methoxo)", "ωB97M-V": 11.64, "PBE0-D3(BJ)": 11.54, "r²SCAN-D4": 11.56, "B2GP-PLYP-D3(BJ)": 11.65, "CCSD(T)": 11.77}], "agreement": {"margin": 0.05, "all methods": {"on_each_member's_sign": {"agree": 3, "disagree": 0}, "on_each_pair's_order": {"agree": 2, "disagree": 0, "too_close_to_tell": 1}}, "PBE0-D3(BJ) against ωB97M-V": {"on_each_member's_sign": {"agree": 3, "disagree": 0}, "on_each_pair's_order": {"agree": 2, "disagree": 0, "too_close_to_tell": 1}, "mean_difference": -0.0567, "mean_absolute_difference_as_percent_of_the_mean_size": 0.5, "mean_absolute_difference_in_changes_between_members_as_percent_of_their_mean_size": 6.6}, "r²SCAN-D4 against ωB97M-V": {"on_each_member's_sign": {"agree": 3, "disagree": 0}, "on_each_pair's_order": {"agree": 2, "disagree": 0, "too_close_to_tell": 1}, "mean_difference": -0.07, "mean_absolute_difference_as_percent_of_the_mean_size": 0.6, "mean_absolute_difference_in_changes_between_members_as_percent_of_their_mean_size": 10.7}, "B2GP-PLYP-D3(BJ) against ωB97M-V": {"on_each_member's_sign": {"agree": 3, "disagree": 0}, "on_each_pair's_order": {"agree": 2, "disagree": 0, "too_close_to_tell": 1}, "mean_difference": -0.0933, "mean_absolute_difference_as_percent_of_the_mean_size": 0.9, "mean_absolute_difference_in_changes_between_members_as_percent_of_their_mean_size": 14.9}, "CCSD(T) against ωB97M-V": {"on_each_member's_sign": {"agree": 3, "disagree": 0}, "on_each_pair's_order": {"agree": 2, "disagree": 0, "too_close_to_tell": 1}, "mean_difference": 0.04, "mean_absolute_difference_as_percent_of_the_mean_size": 0.6, "mean_absolute_difference_in_changes_between_members_as_percent_of_their_mean_size": 13.2}}}, {"quantity": "the threshold at 0 K of dissociative attachment, with the electron on what remains, in eV", "methods_and_checks": ["A threshold is the least energy that an electron has to bring for the parts at rest, with no barrier or resonance calculated, and a negative one means that the step gives out energy. Single points in PySCF, in a triple-zeta basis with diffuse functions (quadruple zeta for CCSD(T)), on ωB97X-D3(BJ) structures, with a shared spin–orbit shift and, unless the value is vertical, zero-point energy. A member may never have been made. Each ion has the lowest form that any start reached. Other isomers weren't searched for, and may lie lower. Thresholds of attachment aren't checked against measurements."], "members": [{"member": "e⁻ + AlH(OMe)2 → Al(OMe)2⁻ + H (X = H)", "ωB97M-V": 2.16, "PBE0-D3(BJ)": 2.05, "r²SCAN-D4": 2.15, "B2GP-PLYP-D3(BJ)": 2.21, "CCSD(T)": 2.16}, {"member": "e⁻ + AlMe(OMe)2 → Al(OMe)2⁻ + CH3 (X = Me)", "ωB97M-V": 2.13, "PBE0-D3(BJ)": 2.05, "r²SCAN-D4": 1.99, "B2GP-PLYP-D3(BJ)": 2.14, "CCSD(T)": 2.08}, {"member": "e⁻ + Al(OMe)3 → Al(OMe)2⁻ + OCH3 (X = OMe, methoxo)", "ωB97M-V": 3.34, "PBE0-D3(BJ)": 3.18, "r²SCAN-D4": 3.25, "B2GP-PLYP-D3(BJ)": 3.52, "CCSD(T)": 3.45}], "agreement": {"margin": 0.05, "all methods": {"on_each_member's_sign": {"agree": 3, "disagree": 0}, "on_each_pair's_order": {"agree": 2, "disagree": 0, "too_close_to_tell": 1}}, "PBE0-D3(BJ) against ωB97M-V": {"on_each_member's_sign": {"agree": 3, "disagree": 0}, "on_each_pair's_order": {"agree": 2, "disagree": 0, "too_close_to_tell": 1}, "mean_difference": -0.117, "mean_absolute_difference_as_percent_of_the_mean_size": 4.6, "mean_absolute_difference_in_changes_between_members_as_percent_of_their_mean_size": 6.6}, "r²SCAN-D4 against ωB97M-V": {"on_each_member's_sign": {"agree": 3, "disagree": 0}, "on_each_pair's_order": {"agree": 2, "disagree": 0, "too_close_to_tell": 1}, "mean_difference": -0.08, "mean_absolute_difference_as_percent_of_the_mean_size": 3.1, "mean_absolute_difference_in_changes_between_members_as_percent_of_their_mean_size": 10.7}, "B2GP-PLYP-D3(BJ) against ωB97M-V": {"on_each_member's_sign": {"agree": 3, "disagree": 0}, "on_each_pair's_order": {"agree": 2, "disagree": 0, "too_close_to_tell": 1}, "mean_difference": 0.08, "mean_absolute_difference_as_percent_of_the_mean_size": 3.1, "mean_absolute_difference_in_changes_between_members_as_percent_of_their_mean_size": 14.0}, "CCSD(T) against ωB97M-V": {"on_each_member's_sign": {"agree": 3, "disagree": 0}, "on_each_pair's_order": {"agree": 2, "disagree": 0, "too_close_to_tell": 1}, "mean_difference": 0.02, "mean_absolute_difference_as_percent_of_the_mean_size": 2.1, "mean_absolute_difference_in_changes_between_members_as_percent_of_their_mean_size": 13.2}}}]}